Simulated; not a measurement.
{"formula": "InP", "space_group": "F-43m", "property": "a dopant's or impurity's charge states, levels and formation energy", "of": {"defect": "Ca on In's site"}, "series": ["Guests on In's site in InP (F-43m)", "Ca on In's site in different crystals"], "results": {"r²SCAN+rVV10": {"method": {"name": "r²SCAN+rVV10 supercell at one k-point, searched from several starting structures in PBEsol, corrected for its size, and set against HSE06's band edges, with the energies of the states that are stable or nearly so from a larger supercell of 128 atoms at four k-points", "program": "VASP 6.6.1 for the supercells and the alignment of the band edges, and our DFT code for the host's permittivities, gap in HSE06 and competing phases, with our own scripts for the search, the relaxations and the size correction", "known_error": "As it's run here, 23 levels of single acceptors were 0.20 eV from measured ones on average, or 48% of their mean depth, and mostly too deep. It gave no value for 1 more, which may be the harder ones. The tests of the method as it's run here weren't blind: the calculation, and our rules for which values count, were refined after results on those cases had been seen, though nothing was fitted to them. With earlier builds and no larger supercell, a blind test missed our pass mark on 15 acceptors, whose depths were 0.20 eV from measured ones on average (75% of the mean depth), and mostly too large. Formation energies were checked only for 8 interstitial 3d metals in Si, and were 0.43 eV (16%) from measured ones on average, and mostly too low.", "formation_energies": "They are VASP's, all lowered by 0.04 eV, which is our DFT code's difference from it on single points at a charge of −1, each with its own elements. That is because VASP's PAW files here are lighter."}, "values": {"host_band_gap_in_HSE06_eV": 1.42, "stable_charges": [0, -1], "transition_levels": [{"charges": "0/-1", "above_valence_band_eV": 0.09, "below_conduction_band_eV": 1.33, "kind": "probably a shallow acceptor"}], "formation_energy_with_fermi_level_at_valence_band_top_eV": {"+1": 3.04, "0": 2.33, "-1": 2.41}, "formation_energy_with_fermi_level_in_mid_gap_eV": 1.71, "growth_for_these_energies": {"favours_the_defect": "most", "chemical_potentials_from_elements_at_0_K_eV": {"Ca": -2.42, "In": -0.47}, "in_equilibrium_with": ["solid CaIn₂P₂ from the Materials Project", "solid Ca₅P₈ from the Materials Project"]}, "unpaired_electrons": {"0": 1, "-1": 0}}, "bader_charges": {"method": "Bader's partition of r²SCAN+rVV10's density in our DFT code, on VASP's structures and spins, in units of e. They are usually much smaller than formal charges.", "by_the_cell's_charge": {"0": {"guest": 1.43, "atom_that_it_replaces": 0.97, "nearest_neighbours": [{"element": "P", "count": 4, "mean_charge": -1.1, "in_the_perfect_crystal": -0.97}]}, "−1": {"guest": 1.42, "atom_that_it_replaces": 0.97, "nearest_neighbours": [{"element": "P", "count": 4, "mean_charge": -1.16, "in_the_perfect_crystal": -0.97}]}}}, "second_code": {"method": "Our DFT code repeated the stable states in r²SCAN+rVV10 as single points on VASP's structures and spins, with its own PAW files and its own energies of the elements. It then searched each for a lower electronic state, with the spin free and the atoms held. The structures, the band edges, any change in a larger supercell and any hydrogen-like estimate are taken from the first calculation, so those aren't checked.", "levels_above_valence_band": {"(0/−1)": {"VASP_eV": 0.09, "dft_eV": 0.08, "difference_as_percent_of_the_gap": -0.8}}, "formation_energy_from_the_elements_in_mid_gap": {"VASP_eV": -0.21, "dft_eV": -0.25, "difference_as_percent": -17.5}, "search_by_charge": {"0": "It found no state more than 0.05 eV lower.", "−1": "It found no state more than 0.05 eV lower."}}}, "HSE06": {"method": {"name": "HSE06 supercell at one k-point, with the atoms relaxed from where r²SCAN+rVV10 left them after a search in PBEsol, and corrected for its size, with r²SCAN+rVV10's changes of energy in a larger supercell of 128 atoms at four k-points", "program": "Our DFT code, after the semilocal runs in VASP 6.6.1, with our own scripts for the search, the relaxations and the size correction", "known_error": "As it's run here, 22 levels of single acceptors were 0.12 eV from measured ones on average, or 29% of their mean depth. It gave no value for 2 more, which may be the harder ones. The tests of the method as it's run here weren't blind: the calculation, and our rules for which values count, were refined after results on those cases had been seen, though nothing was fitted to them."}, "values": {"host_band_gap_eV": 1.42, "stable_charges": [0, -1], "transition_levels": [{"charges": "0/-1", "above_valence_band_eV": 0.12, "below_conduction_band_eV": 1.29, "doubt": "Its hole may be widely spread, which in so small a cell makes it too deep"}]}}, "DD-RSH-CAM": {"method": {"name": "DD-RSH-CAM supercell at one k-point, with the atoms relaxed from where r²SCAN+rVV10 left them after a search in PBEsol, and corrected for its size, with r²SCAN+rVV10's changes of energy in a larger supercell of 128 atoms at four k-points", "program": "Our DFT code, after the semilocal runs in VASP 6.6.1, with our own scripts for the search, the relaxations and the size correction", "known_error": "As it's run here, 20 levels of single acceptors were 0.53 eV from measured ones on average, or 122% of their mean depth, and mostly too deep. We count that as a miss. It gave no value for 4 more, which may be the harder ones. The tests of the method as it's run here weren't blind: the calculation, and our rules for which values count, were refined after results on those cases had been seen, though nothing was fitted to them."}, "values": {"host_band_gap_eV": 1.45, "stable_charges": [0, -1], "transition_levels": [{"charges": "0/-1", "above_valence_band_eV": 0.23, "below_conduction_band_eV": 1.23, "doubt": "Its hole may be widely spread, which in so small a cell makes it too deep"}]}}}, "formation_energy_from_the_elements_in_mid_gap": {"about": "The guest comes from its element at 0 K, and any atom that it replaces returns to its own, so no compound limits their chemical potentials. The Fermi level is in the middle of HSE06's gap, and each method has its own lowest charge there. The elements have r²SCAN's structures and magnetic orders in each method, but for weak moments and moves worth under 0.05 eV, and any change that r²SCAN found in a larger supercell is added in each. Unless it's noted otherwise, the r²SCAN and rev-vdW-DF2 values are VASP's, shifted by our DFT code's difference from it on single points in r²SCAN. The HSE06 value comes from the same code and supercells as its levels, with no dispersion forces. The rev-vdW-DF2 value comes from single points in VASP on r²SCAN's structures and spins, at each charge within 0.5 eV of the lowest in r²SCAN. HSE06's and rev-vdW-DF2's formation energies haven't been checked against measurements.", "r²SCAN+rVV10": {"program": "VASP, shifted towards our DFT code", "charge": -1, "energy_eV": -0.25}, "HSE06": {"program": "our DFT code", "charge": -1, "energy_eV": -0.13, "by_charge_with_fermi_level_at_valence_band_top_eV": {"0": 0.45, "−1": 0.58}}, "rev-vdW-DF2": {"program": "VASP, shifted towards our DFT code", "charge": -1, "energy_eV": -0.38}, "agreement": {"on_the_sign": "they agree", "spread_eV": 0.25, "spread_as_percent_of_the_mean_size": 99}}, "explaining_quantities": {"about": "These are for the first supercell, and the charges that came out stable, except those whose energy is only an estimate. Each functional relaxes from the last one's structure, and stops once it's predicted to gain under 8 meV more (16 in r²SCAN, after its first step), so distances may be a few hundredths of an Å off its own minimum, or still the last one's. One k-point can split bonds that should be equal, by as much as 6% for a soft centre in a narrow gap, and so a splitting of that size doesn't show a real distortion. A guest's move off its site may be false too. Orbitals are Kohn–Sham ones at the supercell's one k-point, which misses the band edges, and count from that functional's own valence-band top with no correction for the cell's charge, so they aren't transition levels. The nearest atoms needn't all be bonded.", "host_band_edges_on_r²SCAN+rVV10's_structure_with_the_mean_potentials_aligned": {"r²SCAN+rVV10": {"valence_band_top_eV": 0.0, "conduction_band_bottom_eV": 1.06}, "HSE06": {"valence_band_top_eV": -0.24, "conduction_band_bottom_eV": 1.18}}, "host_static_permittivity_in_r²SCAN_principal_values": [12.5, 12.5, 12.5], "r²SCAN+rVV10": {"moments_and_shares": "within VASP's atomic spheres", "nearest_atoms_of_the_replaced_atom_Å": {"P": [2.54, 2.55, 2.55, 2.55]}, "by_charge": {"0": {"nearest_atoms_Å": {"P": [2.71, 2.71, 2.75, 2.76]}, "guest_off_its_site_Å": 0.48, "largest_move_of_a_host_atom_Å": 0.41, "the_cell's_moment_μB": 1, "moment_on_the_guest_μB": 0.03, "highest_filled_orbital": {"eV": -0.06, "percent_on_the_guest": 2}, "lowest_empty_orbital": {"eV": 0.16, "percent_on_the_guest": 6}}, "-1": {"nearest_atoms_Å": {"P": [2.68, 2.68, 2.71, 2.72]}, "largest_move_of_a_host_atom_Å": 0.21, "the_cell's_moment_μB": 0, "highest_filled_orbital": {"eV": 0.01, "percent_on_the_guest": 4}, "lowest_empty_orbital": {"eV": 2.15, "percent_on_the_guest": 0}}}}, "HSE06": {"moments_and_shares": "Hirshfeld's and Voronoi's, in our DFT code", "nearest_atoms_of_the_replaced_atom_Å": {"P": [2.54, 2.55, 2.55, 2.55]}, "by_charge": {"0": {"nearest_atoms_Å": {"P": [2.71, 2.71, 2.73, 2.74]}, "guest_off_its_site_Å": 0.44, "largest_move_of_a_host_atom_Å": 0.39, "the_cell's_moment_μB": 1, "moment_on_the_guest_μB": 0.07, "highest_filled_orbital": {"eV": -0.13, "percent_on_the_guest": 1}, "lowest_empty_orbital": {"eV": 0.35, "percent_on_the_guest": 6}}, "-1": {"nearest_atoms_Å": {"P": [2.67, 2.67, 2.69, 2.7]}, "largest_move_of_a_host_atom_Å": 0.19, "the_cell's_moment_μB": 0, "highest_filled_orbital": {"eV": -0.08, "percent_on_the_guest": 3}, "lowest_empty_orbital": {"eV": 2.6, "percent_on_the_guest": 0}}}}, "DD-RSH-CAM": {"moments_and_shares": "Hirshfeld's and Voronoi's, in our DFT code", "nearest_atoms_of_the_replaced_atom_Å": {"P": [2.54, 2.55, 2.55, 2.55]}, "by_charge": {"0": {"nearest_atoms_Å": {"P": [2.7, 2.7, 2.72, 2.73]}, "guest_off_its_site_Å": 0.45, "largest_move_of_a_host_atom_Å": 0.38, "the_cell's_moment_μB": 1, "moment_on_the_guest_μB": 0.07, "highest_filled_orbital": {"eV": -0.13, "percent_on_the_guest": 2}, "lowest_empty_orbital": {"eV": 0.51, "percent_on_the_guest": 6}}, "-1": {"nearest_atoms_Å": {"P": [2.66, 2.66, 2.68, 2.69]}, "largest_move_of_a_host_atom_Å": 0.18, "the_cell's_moment_μB": 0, "highest_filled_orbital": {"eV": -0.07, "percent_on_the_guest": 3}, "lowest_empty_orbital": {"eV": 2.69, "percent_on_the_guest": 0}}}}}, "structure": {"host": {"relaxed_in": "r²SCAN+rVV10", "relaxed_by": "our DFT code", "cell": {"a": 5.886}, "sites": [["In", "4a", 0, 0, 0], ["P", "4c", 0.25, 0.25, 0.25]], "starting_structure": "a measured one from the Crystallography Open Database"}, "defect_in_r²SCAN+rVV10": {"supercell_vectors_Å": [[-8.829, 0.0, 8.829], [0.0, 8.829, 8.829], [-8.829, 8.829, 0.0]], "the_16_nearest_atoms_from_the_guest_by_charge_Å": {"0": [["P", 1.71, -1.18, -1.74], ["P", -1.74, -1.19, 1.7], ["P", 1.42, 1.89, 1.41], ["P", -1.44, 1.87, -1.43], ["In", 3.02, -2.51, -0.04], ["In", -0.04, -2.51, 3.02], ["In", 0.01, -2.5, -3.05], ["In", -3.05, -2.5, 0.0], ["In", 2.91, 0.52, 2.91], ["In", -2.94, 0.52, -2.94], ["In", -3.01, 0.56, 2.97], ["In", 2.98, 0.56, -3.01], ["P", 1.44, -3.89, 1.44], ["P", -1.48, -3.89, -1.48], ["In", 0.0, 3.38, 2.87], ["In", 2.87, 3.38, 0.0]], "-1": [["P", -1.63, -1.45, 1.56], ["P", 1.56, -1.45, -1.63], ["P", 1.5, 1.69, 1.49], ["P", -1.53, 1.65, -1.53], ["In", -0.07, -2.83, 2.94], ["In", 2.94, -2.83, -0.06], ["In", -0.01, -2.81, -3.01], ["In", -3.01, -2.82, -0.02], ["In", 2.91, 0.18, 2.91], ["In", -3.0, 0.13, 2.92], ["In", 2.92, 0.13, -3.0], ["In", -2.96, 0.18, -2.96], ["In", -0.02, 3.09, 2.9], ["In", 2.9, 3.09, -0.02], ["In", -0.05, 3.08, -2.96], ["In", -2.96, 3.08, -0.05]]}}}, "notes": {"on all the methods": ["Charges from +3 to −1 were calculated, in a supercell of 54 atoms whose images lie 12.5 Å apart. There, at one mean-value k-point, away from Γ, VASP relaxed 33 defect structures with PBEsol, and then, with r²SCAN+rVV10, the best at each charge that the defect held. A relaxation stops, often at its first step in the second functional, once it is predicted to gain under 4 meV more in the first or 8 meV in the second (16 after its first step), and that gain is counted. One that runs out of steps may have up to 50 meV left. The size correction (after Kumagai and Oba) uses a static permittivity of 12.5. Of the structures in PBEsol, 8 began from random distortions, at charges of 0 and −1. Where PBEsol left other forms near the best there, the lowest few were relaxed in r²SCAN+rVV10 too. Last, seven in PBEsol began from the best structure of a nearby charge. That stage found no clearly lower state that is counted.", "Only the nearest neighbours are listed, so longer bonds may be left out.", "Every value leaves out spin–orbit coupling, which in r²SCAN+rVV10 narrows the host's gap by 0.03 eV (3%).", "The host was relaxed with its symmetry kept. On a coarser k-mesh that both codes took, VASP's gap with the supercell's PAW files differs from our DFT code's in HSE06 by −0.004 eV (−0.2%), and in DD-RSH-CAM by −0.016 eV (−1.1%).", "DD-RSH-CAM's share of exact exchange comes from the electronic permittivity in r²SCAN, and wasn't made self-consistent. Fitted to the screening in the random-phase approximation on r²SCAN's bands, its inverse range is 1.20 Å⁻¹.", "The search can still miss a lower structure. In 91 settled defects of a random sample, twelve further random starting structures at each charge that they held lowered the least energy at some Fermi level by over 0.1 eV in 11, in r²SCAN's first supercell. The median of those falls was 0.4 eV (17% of the gap), and the largest 1.9 eV. Counting unstable charges too, 27 of 424 states fell by over 0.1 eV. This record's values include no such further random structures.", "To scale any error here, 0.1 eV is 7.1% of this crystal's gap in HSE06. The tests and other runs of ours that the methods' notes cite mostly used earlier builds of the programs."], "on r²SCAN+rVV10": ["Aligned by the mean electrostatic potential, HSE06's valence-band top lies 0.24 eV below r²SCAN+rVV10's, and its conduction-band bottom 0.12 eV above r²SCAN+rVV10's, whose gap is 1.06 eV with the supercell's settings. Unless it is said below, a deep level stays put while those edges move, so its depth changes by that edge's shift.", "With r²SCAN+rVV10, VASP also relaxed the states that are stable or nearly so in a larger supercell, of 128 atoms whose images lie 16.6 Å apart, and corrected them likewise. That changed their energies by −0.01 eV at 0 and −0.05 eV at −1. In that cell they and the perfect crystal were last relaxed with four k-points in place of one, which by itself changed their energies by up to 0.01 eV, except that a state with a trapped or a widely spread carrier kept one, and takes that change from a state without it. The results include those changes, while the structures are the first cell's. Any other charge takes the change of the nearest one that was repeated. Counting from the valence-band top, the first cell alone gave (0/−1) at 0.13 eV.", "At a charge of 0 the hole has a wide orbital made of the band's own states, so that hole's energy is counted from the valence-band top, and moves with it from r²SCAN to HSE06.", "At a charge of −1, it has 4 P at 2.68 to 2.72 Å, where In had 4 P at 2.55 Å. At a charge of 0, with one unpaired electron and 49% of the atoms' spin on three P, it has 4 P at 2.71 to 2.76 Å, where In had 4 P at 2.55 Å, and lies 0.5 Å off the site.", "At a charge of +1 it or the atoms near it can rearrange, but the best such structure that was found misses being stable by 0.71 eV where it comes nearest: it has 4 P at 2.66 to 2.90 Å and 1 In at 3.13 Å, where In had 4 P at 2.55 Å, and lies 1.4 Å off the site, and one P atom has moved 1.4 Å towards the defect's site, and two P have formed a bond of 2.28 Å.", "These further numbers aren't settled. At a charge of 0 the search for a trapped hole found one that is bound by 0.32 eV, but only 20% of it lies on its leading atom. The distortion that traps the hole costs 0.18 eV, so that its light would peak at 0.91 eV.", "With the Fermi level at the valence-band top, the formation energy is 3.60 eV at a charge of +3 and 3.19 eV at +2. By these runs those charges are never stable, and in a larger cell the defect may not keep them.", "The level (0/−1) is probably shallow, since nearly all of its depth is the correction for the cell's size.", "The chemical potentials rest on energies at 0 K in r²SCAN+rVV10, by our DFT code, of the elements, the host and any competing phases, each relaxed within its symmetry and searched for lower magnetic states in small cells. Those phases were picked from lists of known and predicted crystals by earlier calculations and learned potentials' estimates, so one may have been missed. Unmeasured cells that seem to be only the host with a little of the guest weren't counted."], "on HSE06": ["Our DFT code then relaxed the perfect cell and five of the defect's structures in HSE06, on the same lattice but without dispersion forces. The perfect cell's atoms hardly moved. The valence-band top is the perfect cell's highest level, moved by HSE06's step from its k-point to the true top, and the gap of 1.4 eV is HSE06's by our DFT code.", "A carrier is widely spread in the hybrid. In so small a cell such a hole's exchange with itself and the size correction tend to make its level too deep, and it may really be shallow.", "At each structure's end our DFT code searched for a lower electronic state, with the net spin free. The atoms were held in that search, so it can miss a state that is lower only once they have moved. For the states that count it found none more than 0.03 eV lower.", "With r²SCAN+rVV10, VASP also relaxed the states that are stable or nearly so in a larger supercell, of 128 atoms whose images lie 16.6 Å apart, and corrected them likewise. That changed their energies by −0.01 eV at 0 and −0.05 eV at −1. In that cell they and the perfect crystal were last relaxed with four k-points in place of one, which by itself changed their energies by up to 0.01 eV, except that a state with a trapped or a widely spread carrier kept one, and takes that change from a state without it. HSE06 wasn't run in that cell, and its energies at those charges are given the same changes. Any other charge takes the change of the nearest one that was repeated.", "As the Fermi level rises through the gap, the defect's charge goes from 0 to −1. (0/−1) lies 0.12 eV above the valence-band top and 1.29 eV below the conduction-band bottom. No positive state was found to be stable in the gap.", "Counting from the valence-band top, the study from r²SCAN+rVV10's energies, in the same gap, has (0/−1) at 0.09 eV.", "At a charge of −1, it has 4 P at 2.67 to 2.70 Å, where In had 4 P at 2.55 Å. At a charge of 0, with one unpaired electron and 54% of the atoms' spin on three P, it has 4 P at 2.71 to 2.74 Å, where In had 4 P at 2.55 Å, and lies 0.4 Å off the site.", "The defect's own relaxation in HSE06 gained 0.03 eV at +3, 0.06 eV at +2, 0.05 eV at +1, 0.01 eV at 0 and 0.00 eV at −1. At a charge of 0 a carrier has a wide orbital, which in so small a cell gains up to 0.10 eV too much by exchange with itself, so it may be bound that much less."], "on DD-RSH-CAM": ["Our DFT code then relaxed the perfect cell and five of the defect's structures in DD-RSH-CAM, on the same lattice but without dispersion forces. The perfect cell's atoms hardly moved. The valence-band top is the perfect cell's highest level, moved by DD-RSH-CAM's step from its k-point to the true top, and the gap of 1.5 eV is DD-RSH-CAM's by our DFT code. DD-RSH-CAM's share of exact exchange falls from 100% at short range to 10% at long range, which is the inverse of the crystal's electronic permittivity, and is half way between at 0.4 Å.", "A carrier is widely spread in the hybrid. In so small a cell such a hole's exchange with itself and the size correction tend to make its level too deep, and it may really be shallow.", "At each structure's end our DFT code searched for a lower electronic state, with the net spin free. The atoms were held in that search, so it can miss a state that is lower only once they have moved. For the states that count it found none more than 0.03 eV lower.", "With r²SCAN+rVV10, VASP also relaxed the states that are stable or nearly so in a larger supercell, of 128 atoms whose images lie 16.6 Å apart, and corrected them likewise. That changed their energies by −0.01 eV at 0 and −0.05 eV at −1. In that cell they and the perfect crystal were last relaxed with four k-points in place of one, which by itself changed their energies by up to 0.01 eV, except that a state with a trapped or a widely spread carrier kept one, and takes that change from a state without it. DD-RSH-CAM wasn't run in that cell, and its energies at those charges are given the same changes. Any other charge takes the change of the nearest one that was repeated.", "As the Fermi level rises through the gap, the defect's charge goes from 0 to −1. (0/−1) lies 0.23 eV above the valence-band top and 1.23 eV below the conduction-band bottom. No positive state was found to be stable in the gap (though the crossing (+2/0) lies only 0.35 eV inside the valence band).", "Counting from the valence-band top, the study from r²SCAN+rVV10's energies, in HSE06's gap of 1.4 eV, has (0/−1) at 0.09 eV. That puts (0/−1) 1.33 eV below HSE06's conduction-band bottom.", "At a charge of −1, it has 4 P at 2.66 to 2.69 Å, where In had 4 P at 2.55 Å. At a charge of 0, with one unpaired electron and 54% of the atoms' spin on three P, it has 4 P at 2.71 Å, where In had 4 P at 2.55 Å, and lies 0.4 Å off the site.", "At a charge of +1 it can rearrange, but the best such structure that was found misses being stable by 0.74 eV where it comes nearest: it has 4 P at 2.63 to 2.86 Å and 1 In at 3.16 Å, where In had 4 P at 2.55 Å, and lies 1.4 Å off the site, and one P atom has moved 1.4 Å towards the defect's site, and two P have formed a bond of 2.28 Å.", "The defect's own relaxation in DD-RSH-CAM gained 0.02 eV at +3, 0.05 eV at +2, 0.02 eV at +1, 0.01 eV at 0 and 0.01 eV at −1. At a charge of 0 a carrier has a wide orbital, which in so small a cell gains up to 0.17 eV too much by exchange with itself, so it may be bound that much less.", "The following capture's numbers are only for information, and aren't settled, since a carrier has a wide orbital, which so small a cell confines. At a charge of 0 the defect can capture an electron from the conduction-band bottom, which frees 1.23 eV. The atoms then move, by 4.1 amu^½ Å in mass-weighted distance, and give 0.20 eV to phonons, so the emission peaks at 1.03 eV. Of that relaxation, 0.03 eV is the correction for the cell's size, mostly for the ions' polarisation beyond it. The motion and its forces are only those within the cell. By the forces that set off that motion, the phonons' mean energy is 19 meV, and so the Huang–Rhys factor is 10. That makes the band 0.14 eV wide at half its height in the cold, and 0.24 eV at 300 K. The two states' parabolas cross 1.3 eV up, which is the classical barrier to capture without light. Any error in DD-RSH-CAM's gap passes into these energies."]}, "run_times": ["HSE06 single point, with a search for lower states, in our DFT code (54 atoms): 141 s on 8 vCPUs (AMD EPYC).", "HSE06 relaxation, with a search for lower states, in our DFT code (54 atoms): 51 s on 8 vCPUs (AMD EPYC).", "HSE06 band edges of the host in our DFT code (2 atoms): 5 s on 16 vCPUs (AMD EPYC).", "HSE06 relaxation, with a search for lower states, in our DFT code, 5 runs (54 atoms): 12 to 20 s each on one H200.", "DD-RSH-CAM single point, with a search for lower states, in our DFT code (54 atoms): 185 s on 8 vCPUs (AMD EPYC).", "DD-RSH-CAM relaxation, with a search for lower states, in our DFT code (54 atoms): 76 s on 8 vCPUs (AMD EPYC).", "DD-RSH-CAM band edges of the host in our DFT code (2 atoms): 6 s on 16 vCPUs (AMD EPYC).", "DD-RSH-CAM relaxation, with a search for lower states, in our DFT code, 5 runs (54 atoms): 20 to 26 s each on one H200.", "DD-RSH-CAM single point, with a search for lower states, in our DFT code (54 atoms): 10 s on one H200.", "HSE06 single point of a reference in our DFT code, 2 runs (1 atoms): 12 to 15 s each on 8 vCPUs (AMD EPYC).", "r²SCAN+rVV10 single point, with a search for lower states, in our DFT code, 3 runs (54 atoms): 41 to 164 s each on 8 vCPUs (AMD EPYC, Intel Xeon).", "r²SCAN+rVV10 single point of a reference in our DFT code, 2 runs (1 atoms): 3 to 8 s each on 8 vCPUs (AMD EPYC, Intel Xeon)."]}